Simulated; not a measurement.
{"formula": "FeSbS", "space_group": "P2_1/c", "property": "point defect", "of": {"defect": "O on S's site"}, "method": {"name": "HSE06 supercell at one k-point, with the atoms held where r²SCAN left them after a search in PBEsol, and corrected for its size", "program": "VASP 6.6.1, with our DFT code for the band gap and the permittivities, and pydefect 0.10.1 for the correction", "known_error": "This sort of defect wasn't checked systematically, but donors' levels deeper than 0.1 eV were 0.3 eV from measured ones on average, and anion vacancies' 0.5 eV."}, "notes": ["Charges from +2 to −2 were calculated, in a supercell of 72 atoms whose images lie 11.2 Å apart. There, at one mean-value k-point, away from Γ, VASP relaxed 18 defect structures with PBEsol, and then, with r²SCAN, the best at each charge that the defect held. A relaxation stops, often at its first step in the second functional, once it is predicted to gain under 4 meV more in the first or 8 meV in the second, and that gain is counted. One that runs out of steps may have up to 50 meV left. The size correction (after Kumagai and Oba) uses a static permittivity of 33 to 35 by axis.", "Each charge's spin was chosen at a k-point that splits degenerate levels, and in PBEsol unless another came close there, so a higher one may be the true one. An electron that might trap itself beside it wasn't sought. Only the nearest neighbours are listed, so longer bonds may be left out.", "HSE06 may make the gap of a non-magnetic compound of Fe far too wide, as it does pyrite's by over 1 eV, so levels may lie nearer one edge or both than is given."], "caution": "Some of these results are doubtful; see the notes after them.", "values": {"host_band_gap_eV": 1.31, "stable_charges": null, "transition_levels": [{"charges": "+2/+1", "above_valence_band_eV": null, "below_conduction_band_eV": null}, {"charges": "+1/-1", "above_valence_band_eV": null, "below_conduction_band_eV": null}]}, "structure": {"cell": {"a": 6.018, "b": 5.908, "c": 5.996, "beta": 112.19}, "sites": [["Fe", "4e", 0.1986, 0.0169, 0.1972], ["Sb", "4e", 0.3527, 0.6319, 0.1305], ["S", "4e", 0.1415, 0.137, 0.8288]], "relaxed_in": "r²SCAN", "starting_structure": "a measured one from the Crystallography Open Database"}, "ground_state": {"method": "r²SCAN", "program": "our DFT code", "energy_above_hull_meV_per_atom": 114, "magnetic_order": "none"}, "notes_on_the_results": {"notes": ["VASP then ran HSE06 on five of the defect's structures and on the perfect cell, with the atoms held. Those are the states that were stable in r²SCAN or might become so, and the hybrid hasn't tested any other charge. The valence-band top is the perfect cell's highest level, moved by r²SCAN's step from its k-point to the true top, and the gap of 1.3 eV is HSE06's by our DFT code. These values leave out spin–orbit coupling, which hardly changes the ground state's gap.", "As the Fermi level rises through the gap, the defect's charge seems to go from +2 to +1, then −1. (+2/+1) isn't settled, and came out 0.21 eV above the valence-band top and 1.11 eV below the conduction-band bottom. (+1/−1) isn't settled: at a charge of 0, a further electron may well be held like the one before it, but this method can't show by how much. Whatever that state's energy, the charges +1 and −1 cross 1.05 eV above the valence-band top and 0.27 eV below the conduction-band bottom, so the donor level is at least that deep. The charge of −1 may not be stable at all, since the state at a charge of 0 may lie lower.", "Counting from the valence-band top, the study from r²SCAN's energies, in the same gap, has (+2/+1) at 0.40 eV; (+1/0) at 0.82 eV; (0/−1) at 1.14 eV.", "At a charge of −1, with one unpaired electron, it has 2 Fe at 1.95 to 2.02 Å and 1 Sb at 2.25 Å, where S had 3 Fe at 2.19 to 2.26 Å and 1 Sb at 2.59 Å (of which 1 Fe is now 2.66 Å away), and lies 0.3 Å off the site. At a charge of +1, with one unpaired electron, it has 2 Fe at 1.98 Å and 1 Sb at 2.25 Å, where S had 3 Fe at 2.19 to 2.26 Å and 1 Sb at 2.59 Å (of which 1 Fe is now 2.61 Å away), and lies 0.3 Å off the site. At a charge of +2, with two unpaired electrons, it has 2 Fe at 1.95 Å and 1 Sb at 2.27 Å, where S had 3 Fe at 2.19 to 2.26 Å and 1 Sb at 2.59 Å (of which 1 Fe is now 2.64 Å away), and lies 0.3 Å off the site.", "In HSE06 some of the charge is in a band at a charge of −2, so that state is left out.", "At a charge of +2, HSE06 leaves a force of 1.3 eV/Å, net of any in the perfect cell, on an atom, so that state might gain up to some tenths of an eV by relaxing.", "At a charge of +2, +1 and −1 the host's own atoms have taken moments in the hybrid, which the runs without spin lack. That can make it far too stable, so these levels and energies can't be trusted. This method has missed carriers that trap themselves on low-spin Co in its oxides, so it may miss one on Fe here, and a level near a band edge may in truth be deeper. That near the valence-band top, and at so high a charge, (+2/+1) may not lie in the gap at all, given the error of the correction for the cell's size.", "These further numbers aren't settled. By HSE06's own states, at +2, +1, 0, −1 and −2, (+1/0) lies 3.62 eV inside the conduction band. A level so far inside a band says little of the defect, since one of its two states is then far from the lowest at its charge.", "The remaining notes are on the crystal's structure and ground state.", "Without spin–orbit coupling, a narrow gap in r²SCAN of a compound of Sb, Te, Hg or Tl can be too wide as well as too narrow."]}, "run_times": {"this_property": ["Our DFT code, r²SCAN single point (12 atoms, 48 k-points): 9 s on 4 vCPUs (AMD EPYC).", "Our DFT code, HSE06 single point with band energies (12 atoms, 80 k-points, bands at 4 k-points): 2.6 min on 16 vCPUs (AMD EPYC).", "Our DFT code, HSE06 single point (12 atoms, 80 k-points): 82 s on 16 vCPUs (AMD EPYC).", "Our DFT code, r²SCAN single point with band energies (12 atoms, 96 k-points, bands at 4 k-points): 12 s on 4 vCPUs (AMD EPYC).", "Our DFT code, r²SCAN DFPT Γ-point phonons, permittivity and Born charges with their ground state (12 atoms, 120 k-points, further k-points of its own for the field's response): 58 s on 16 vCPUs (AMD EPYC).", "pydefect, finite-size charge corrections, 23 runs: 2 to 4 s each on 4 vCPUs, summing to 63 s.", "Its runs, timed or not, include those on the perfect crystal, and the semilocal search for the defect's structures."]}}